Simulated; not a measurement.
{"series": "recombinative desorption, as the reaction changes (crystal: Si; face: (001)-2×1; cover of the other sites: none; site: the two atoms of one dimer; a guest atom: with one P atom just under the site)", "what_changes": "the reaction", "about": "These values are gathered from the members' own records, and the series may have further members that aren't given here. A pair of members is compared in the methods that have both. The methods disagree on it if two put it in opposite orders, each by more than any stated margin, and it's otherwise too close to tell if one is within that margin. Signs are counted likewise. A percentage is null where the mean size is within the margin. Agreement between methods doesn't show that they're right.", "quantities": [{"quantity": "the largest rise on the whole way from the reactants to the products, any desorption included, in eV", "methods_and_checks": ["Plane-wave PAW DFT on slabs in the DFT code, with no zero-point terms. A learned potential proposed the structures, r²SCAN+rVV10 converged them, and any other method is a single point on those. This sort of step missed our check against measurements. Against 6 measured barriers to the desorption of H₂ from Si, Ge and diamond, and of HCl and HBr from Ge, with zero-point terms added and the lowest of our mechanisms for each, r²SCAN+rVV10 was off by 0.33 eV on average (15% of their mean size), and too high in 4. On the same structures the error was 0.34 eV (15%) in HSE06-D3(BJ), 0.43 eV (19%) in rev-vdW-DF2, 0.49 eV (21%) in RPBE. Of 8 differences over 0.3 eV between those cases, r²SCAN+rVV10 had the right sign in 8, and was off by 0.63 eV (39%) on average. Most of the references rest on desorption peaks with an assumed prefactor, and are uncertain by about 15%. The largest misses, on diamond, are each for one mechanism. RPBE has no dispersion term, so can put a state that dispersion binds, as it does a large adsorbed molecule, far too high. The methods' agreement is therefore also counted without it."], "members": [{"member": "Cl* + H* → HCl(g), at the two atoms of one dimer (Si–Cl and Si–H)", "note": "No saddle was found. On a finer k-mesh, r²SCAN+rVV10 gives 2.93 eV. The program warned of one of its states in HSE06-D3(BJ).", "r²SCAN+rVV10": 2.98, "HSE06-D3(BJ)": 2.96, "rev-vdW-DF2": 2.66, "RPBE": 2.31}, {"member": "H* + H* → H₂(g), at the two atoms of one dimer (Si–H and Si–H)", "r²SCAN+rVV10": 2.65, "HSE06-D3(BJ)": 2.61, "rev-vdW-DF2": 2.46, "RPBE": 2.47}], "agreement": {"margin": 0.03, "all methods but RPBE": {"on_each_member's_sign": {"agree": 2, "disagree": 0}, "on_each_pair's_order": {"agree": 1, "disagree": 0}}, "all methods": {"on_each_member's_sign": {"agree": 2, "disagree": 0}, "on_each_pair's_order": {"agree": 0, "disagree": 1}}, "HSE06-D3(BJ) against r²SCAN+rVV10": {"on_each_member's_sign": {"agree": 2, "disagree": 0}, "on_each_pair's_order": {"agree": 1, "disagree": 0}, "mean_difference": -0.03, "mean_absolute_difference_as_percent_of_the_mean_size": 1.1, "mean_absolute_difference_in_changes_between_members_as_percent_of_their_mean_size": 6.1}, "rev-vdW-DF2 against r²SCAN+rVV10": {"on_each_member's_sign": {"agree": 2, "disagree": 0}, "on_each_pair's_order": {"agree": 1, "disagree": 0}, "mean_difference": -0.255, "mean_absolute_difference_as_percent_of_the_mean_size": 9.1, "mean_absolute_difference_in_changes_between_members_as_percent_of_their_mean_size": 39.4}, "RPBE against r²SCAN+rVV10": {"on_each_member's_sign": {"agree": 2, "disagree": 0}, "on_each_pair's_order": {"agree": 0, "disagree": 1}, "mean_difference": -0.425, "mean_absolute_difference_as_percent_of_the_mean_size": 15.1, "mean_absolute_difference_in_changes_between_members_as_percent_of_their_mean_size": 148.5}}}, {"quantity": "the reaction energy, in eV", "methods_and_checks": ["Plane-wave PAW DFT on slabs in the DFT code, with no zero-point terms. A learned potential proposed the structures, r²SCAN+rVV10 converged them, and any other method is a single point on those. This sort of step missed our check against measurements. Against 6 measured barriers to the desorption of H₂ from Si, Ge and diamond, and of HCl and HBr from Ge, with zero-point terms added and the lowest of our mechanisms for each, r²SCAN+rVV10 was off by 0.33 eV on average (15% of their mean size), and too high in 4. On the same structures the error was 0.34 eV (15%) in HSE06-D3(BJ), 0.43 eV (19%) in rev-vdW-DF2, 0.49 eV (21%) in RPBE. Of 8 differences over 0.3 eV between those cases, r²SCAN+rVV10 had the right sign in 8, and was off by 0.63 eV (39%) on average. Most of the references rest on desorption peaks with an assumed prefactor, and are uncertain by about 15%. The largest misses, on diamond, are each for one mechanism. RPBE has no dispersion term, so can put a state that dispersion binds, as it does a large adsorbed molecule, far too high. The methods' agreement is therefore also counted without it."], "members": [{"member": "Cl* + H* → HCl(g), at the two atoms of one dimer (Si–Cl and Si–H)", "note": "On a finer k-mesh, r²SCAN+rVV10 gives 2.93 eV. The program warned of one of its states in HSE06-D3(BJ).", "r²SCAN+rVV10": 2.98, "HSE06-D3(BJ)": 2.96, "rev-vdW-DF2": 2.66, "RPBE": 2.31}, {"member": "H* + H* → H₂(g), at the two atoms of one dimer (Si–H and Si–H)", "note": "The program warned of one of its states in HSE06-D3(BJ).", "r²SCAN+rVV10": 2.15, "HSE06-D3(BJ)": 2.15, "rev-vdW-DF2": 1.83, "RPBE": 1.69}], "agreement": {"margin": 0.03, "all methods but RPBE": {"on_each_member's_sign": {"agree": 2, "disagree": 0}, "on_each_pair's_order": {"agree": 1, "disagree": 0}}, "all methods": {"on_each_member's_sign": {"agree": 2, "disagree": 0}, "on_each_pair's_order": {"agree": 1, "disagree": 0}}, "HSE06-D3(BJ) against r²SCAN+rVV10": {"on_each_member's_sign": {"agree": 2, "disagree": 0}, "on_each_pair's_order": {"agree": 1, "disagree": 0}, "mean_difference": -0.01, "mean_absolute_difference_as_percent_of_the_mean_size": 0.4, "mean_absolute_difference_in_changes_between_members_as_percent_of_their_mean_size": 2.4}, "rev-vdW-DF2 against r²SCAN+rVV10": {"on_each_member's_sign": {"agree": 2, "disagree": 0}, "on_each_pair's_order": {"agree": 1, "disagree": 0}, "mean_difference": -0.32, "mean_absolute_difference_as_percent_of_the_mean_size": 12.5, "mean_absolute_difference_in_changes_between_members_as_percent_of_their_mean_size": 0.0}, "RPBE against r²SCAN+rVV10": {"on_each_member's_sign": {"agree": 2, "disagree": 0}, "on_each_pair's_order": {"agree": 1, "disagree": 0}, "mean_difference": -0.565, "mean_absolute_difference_as_percent_of_the_mean_size": 22.0, "mean_absolute_difference_in_changes_between_members_as_percent_of_their_mean_size": 25.3}}}]}